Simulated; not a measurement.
{"formula": "RbSrAsCl6", "space_group": "P312", "property": "spin–orbit splittings at the band edges", "method": {"name": "r²SCAN with spin–orbit coupling", "program": "dft", "known_error": "In our tests on 11 semiconductors with no atom heavier than tellurium, r²SCAN's split-off energies were typically 5% under the measured ones (in Carrier and Wei, arXiv:cond-mat/0403409), while its gaps are usually too narrow, and its spin splittings have had only one test against measurement (Sakano et al., arXiv:1205.3005)."}, "notes": ["The bands, and so the gap, were made self-consistent with spin–orbit coupling, with no atom moved.", "Coordinates of k are in the reciprocal axes of the conventional cell.", "The remaining notes are on the crystal's structure and ground state.", "The gap of a halide in r²SCAN+rVV10 is typically 25 to 35% too narrow, by our tests."], "structure": {"cell": {"a": 7.091, "c": 6.723}, "sites": [["Rb", "1a", 0, 0, 0], ["Sr", "1d", "1/3", "2/3", 0.5], ["As", "1f", "2/3", "1/3", 0.5], ["Cl", "6l", 0.3885, 0.0391, 0.7191]], "relaxed_in": "r²SCAN+rVV10", "starting_structure": "a calculated one from the Alexandria database"}, "values": {"r²SCAN_gap_without_the_coupling_eV": 3.86, "r²SCAN_gap_with_the_coupling_eV": 3.76, "valence_top_at": "A", "conduction_bottom_at": "near k = (0.33, 0.33, 0.25)", "valence_spin_splitting_meV": 0, "valence_spin_splitting_coefficient_α_eV_Å": "under 0.05", "conduction_spin_splitting_meV": 170}, "ground_state": {"method": "r²SCAN+rVV10", "program": "dft", "energy_above_hull_meV_per_atom": 102, "magnetic_order": "none"}, "notes_on_the_results": {"notes": ["Without the coupling, neither edge is a threefold level that lies clear of the other bands, so no split-off energy is given.", "Spins at the valence edge: the band's two branches lie within 1 meV of each other. Near A they have no splitting that is linear in k, or one with a coefficient under 0.05 eV Å. The fit gives about 0.013, which is too small to be resolved here.", "Spins at the conduction edge: the band's two branches lie 169 meV apart, with their spins along [0 0 1]. The edge is a valley away from the k-points at which time reversal makes them meet, so it has no linear coefficient. Of such points the band comes nearest to the edge at A, 155 meV higher, near which its branches part by 2αk, with α of 0.19 eV Å along [0 0 1] and 0.10 across it."]}, "run_times": {"this_property": ["r²SCAN single point, 2 runs (9 atoms): 15 s (4×4×4 k-mesh) and 20 s (150 k-points) on 4 vCPUs (Intel Xeon).", "r²SCAN single point with band energies, 3 runs (9 atoms, 4×4×4 k-mesh): from 16 s (bands at 12 k-points) to 24 s (bands at 35 k-points) on 4 vCPUs (Intel Xeon), summing to 58 s.", "r²SCAN+SOC single point with band energies (9 atoms, 4×4×4 k-mesh, with a search for the band edges over many further k-points): 34 s on 16 vCPUs (Intel Xeon).", "Together these used 15 vCPU-minutes."]}}